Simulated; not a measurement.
{"series": "Exchange of Br in InBr3 with a co-reactant, in the gas", "what_changes": "the co-reactant", "about": "These values are gathered from the members' own records, and the series may have further members that aren't given here. A pair of members is compared in the methods that have both. The methods disagree on it if two put it in opposite orders, each by more than any stated margin, and it's otherwise too close to tell if one is within that margin. Signs are counted likewise. A percentage is null where the mean size is within the margin. Agreement between methods doesn't show that they're right.", "quantities": [{"quantity": "the reaction's enthalpy at 298 K, in kJ/mol", "methods_and_checks": ["Single points, in Gaussian bases, on PBE0-D3(BJ) structures, with shared vibrational and spin–orbit terms. CCSD(T) is in a triple-zeta basis, with MP2's correction to quadruple zeta. A member may never have been made. The check that follows covers only the members that are marked as within it. On 30 measured exchange enthalpies (nearly all the mean, per ligand, of replacing all of a centre's halides, methyls or hydrides with HF or water), ωB97M-V is off by a mean of 5 kJ/mol (11%), and passes the marks that were set beforehand."], "members": [{"member": "HF, which leaves F on the centre and gives H–Br", "ωB97M-V": 70.5, "PBE0-D3(BJ)": 78.5, "r²SCAN-D4": 67.2, "ωB97M(2)": 73.3, "CCSD(T)": 77.1}, {"member": "NH3, which leaves NH2 on the centre and gives H–Br", "ωB97M-V": 108.1, "PBE0-D3(BJ)": 112.5, "r²SCAN-D4": 110.3, "ωB97M(2)": 109.0, "CCSD(T)": 105.8}, {"member": "H2O, which leaves OH on the centre and gives H–Br", "ωB97M-V": 97.9, "PBE0-D3(BJ)": 103.8, "r²SCAN-D4": 95.6, "ωB97M(2)": 97.8, "CCSD(T)": 97.8}, {"member": "H2S, which leaves SH on the centre and gives H–Br", "ωB97M-V": 36.9, "PBE0-D3(BJ)": 35.5, "r²SCAN-D4": 36.2, "ωB97M(2)": 38.3, "CCSD(T)": 36.1}], "agreement": {"margin": 4.0, "all methods": {"on_each_member's_sign": {"agree": 4, "disagree": 0}, "on_each_pair's_order": {"agree": 6, "disagree": 0}}, "PBE0-D3(BJ) against ωB97M-V": {"on_each_member's_sign": {"agree": 4, "disagree": 0}, "on_each_pair's_order": {"agree": 6, "disagree": 0}, "mean_difference": 4.22, "mean_absolute_difference_as_percent_of_the_mean_size": 6.3, "mean_absolute_difference_in_changes_between_members_as_percent_of_their_mean_size": 12.3}, "r²SCAN-D4 against ωB97M-V": {"on_each_member's_sign": {"agree": 4, "disagree": 0}, "on_each_pair's_order": {"agree": 6, "disagree": 0}, "mean_difference": -1.03, "mean_absolute_difference_as_percent_of_the_mean_size": 2.7, "mean_absolute_difference_in_changes_between_members_as_percent_of_their_mean_size": 7.5}, "ωB97M(2) against ωB97M-V": {"on_each_member's_sign": {"agree": 4, "disagree": 0}, "on_each_pair's_order": {"agree": 6, "disagree": 0}, "mean_difference": 1.25, "mean_absolute_difference_as_percent_of_the_mean_size": 1.7, "mean_absolute_difference_in_changes_between_members_as_percent_of_their_mean_size": 3.8}, "CCSD(T) against ωB97M-V": {"on_each_member's_sign": {"agree": 4, "disagree": 0}, "on_each_pair's_order": {"agree": 6, "disagree": 0}, "mean_difference": 0.85, "mean_absolute_difference_as_percent_of_the_mean_size": 3.1, "mean_absolute_difference_in_changes_between_members_as_percent_of_their_mean_size": 11.4}}}, {"quantity": "the saddle point's enthalpy over the separate reactants at 298 K, in kJ/mol", "methods_and_checks": ["Single points, in Gaussian bases, on PBE0-D3(BJ) structures, with shared vibrational and spin–orbit terms. CCSD(T) is in a triple-zeta basis, with MP2's correction to quadruple zeta. A member may never have been made. The check that follows covers only the members that are marked as within it. A check on 9 measured activation energies (of β-hydride elimination from alkyls of B, Al and Ga, and of the decay of SiH4, Si2H6 and GeH4) missed its marks, as only 5 gave a saddle in PBE0. With ωB97M-V added for such saddles, 9 of the same cases give one, and ωB97M-V is off by a mean of 10 kJ/mol (6.3%), and most on Si2H6, whose saddle lies under its products. Its changes between like molecules are 83% off, and too few are clear for a verdict. Any complex of the two reactants isn't calculated here. Where a Lewis acid meets a base such as NH3 or H2O, the barrier from their complex can be higher by 100 kJ/mol or more."], "members": [{"member": "HF, which leaves F on the centre and gives H–Br", "note": "PBE0-D3(BJ) gave no saddle here that could be followed down to both sides, so for this barrier the structures and vibrations of the saddle and the reactants are ωB97M-V's. In enthalpy the saddle lies below the separate products, so parting those takes more than this barrier. ", "ωB97M-V": 26.6, "PBE0-D3(BJ)": 29.6, "r²SCAN-D4": 13.6, "ωB97M(2)": 29.1, "CCSD(T)": 33.3}, {"member": "H2S, which leaves SH on the centre and gives H–Br", "note": "In enthalpy the saddle lies below the separate products, so parting those takes more than this barrier.", "ωB97M-V": 18.4, "PBE0-D3(BJ)": 4.5, "r²SCAN-D4": 2.2, "ωB97M(2)": 19.8, "CCSD(T)": 17.7}], "agreement": {"margin": 4.0, "all methods": {"on_each_member's_sign": {"agree": 1, "disagree": 0, "too_close_to_tell": 1}, "on_each_pair's_order": {"agree": 1, "disagree": 0}}, "PBE0-D3(BJ) against ωB97M-V": {"on_each_member's_sign": {"agree": 2, "disagree": 0}, "on_each_pair's_order": {"agree": 1, "disagree": 0}, "mean_difference": -5.45, "mean_absolute_difference_as_percent_of_the_mean_size": 37.6, "mean_absolute_difference_in_changes_between_members_as_percent_of_their_mean_size": 206.1}, "r²SCAN-D4 against ωB97M-V": {"on_each_member's_sign": {"agree": 1, "disagree": 0, "too_close_to_tell": 1}, "on_each_pair's_order": {"agree": 1, "disagree": 0}, "mean_difference": -14.6, "mean_absolute_difference_as_percent_of_the_mean_size": 64.9, "mean_absolute_difference_in_changes_between_members_as_percent_of_their_mean_size": 39.0}, "ωB97M(2) against ωB97M-V": {"on_each_member's_sign": {"agree": 2, "disagree": 0}, "on_each_pair's_order": {"agree": 1, "disagree": 0}, "mean_difference": 1.95, "mean_absolute_difference_as_percent_of_the_mean_size": 8.7, "mean_absolute_difference_in_changes_between_members_as_percent_of_their_mean_size": 13.4}, "CCSD(T) against ωB97M-V": {"on_each_member's_sign": {"agree": 2, "disagree": 0}, "on_each_pair's_order": {"agree": 1, "disagree": 0}, "mean_difference": 3.0, "mean_absolute_difference_as_percent_of_the_mean_size": 16.4, "mean_absolute_difference_in_changes_between_members_as_percent_of_their_mean_size": 90.2}}}]}